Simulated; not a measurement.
{"title": "H• breaking the Ge–Si back bond of (*Ge)(*Si)GeF₂, from the Ge side, on Si₀.₅Ge₀.₅(100)-(2×1), with one F on each dimer atom (after 1 F₂), at site 5", "sort": "a radical's attack on a back bond", "process": "chemical etching, by neutral molecules or atoms in a vacuum, with no ions, light or solvent", "equation": "(*Ge)(*Si)GeF₂ + H(g) → (*Ge)GeHF₂ + *Si•", "notation": "A star marks an atom that is bound to the rest of the solid, a dot a dangling bond, and (g) one molecule or atom in the gas.", "surface": "Si₀.₅Ge₀.₅(100)-(2×1), with one F on each dimer atom. It was made from the H-ended face, with F in place of each H. The surface had already been through (*Ge)(*Si)(*SiF)GeF + F₂(g) → (*Ge)(*Si)GeF₂ + *SiF₂. Each earlier step gave the lowest such product that a search found, whatever its barrier.", "molecules": ["H, hydrogen atom"], "series": [{"series": "A radical breaks one of a surface atom's bonds (the surface: Si₀.₅Ge₀.₅(100)-(2×1), with one F on each dimer atom; the site: 5; the bond: to *Si (a back bond); the atom's end groups: F₂; the atom's bonds to the solid: 2; the atom that the radical attacks: the reacting one; the earlier steps: 1 × F₂)", "what_changes": "the etchant", "here": "H"}, {"series": "A radical breaks one of a surface atom's bonds (the etchant: H; the surface: Si₀.₅Ge₀.₅(100)-(2×1), with one F on each dimer atom; the site: 5; the atom's end groups: F₂; the atom's bonds to the solid: 2; the atom that the radical attacks: the reacting one; the earlier steps: 1 × F₂; the kind of bond: one to the solid)", "what_changes": "the bond", "here": "to *Si (a back bond)"}, {"series": "A radical breaks one of a surface atom's bonds (the etchant: H; the atom's end groups: F₂; the atom's bonds to the solid: 2; the atom that the radical attacks: the reacting one; the earlier steps: 1 × F₂; the kind of bond: one to the solid)", "what_changes": "the surface and its site, and where an atom has unlike bonds the one that breaks", "here": "Si₀.₅Ge₀.₅(100)-(2×1), with one F on each dimer atom; site 5; (*Ge)(*Si)GeF₂; bond to *Si (a back bond)"}, {"series": "A radical breaks one of a surface atom's bonds (the etchant: H; the surface: Si₀.₅Ge₀.₅(100)-(2×1), with one F on each dimer atom; the site: 5; the atom's end groups at first: F; the atom that the radical attacks: the reacting one; the kind of bond: one to the solid; the earlier steps' gas: F₂)", "what_changes": "the number of earlier steps on that atom, and where an atom has unlike bonds the one that breaks", "here": "1, (*Ge)(*Si)GeF₂, bond to *Si (a back bond)"}, {"series": "A radical breaks one of a surface atom's bonds (the etchant: H; the surface: Si₀.₅Ge₀.₅(100)-(2×1), with one X on each dimer atom; the site: atom 54, (*Ge)(*Si)GeX₂; the bond: to *Si (a back bond); the atom's end groups: X₂; the atom's bonds to the solid: 2; the atom that the radical attacks: the reacting one; the earlier steps: 1 × X₂)", "what_changes": "the halogen X", "here": "F"}], "method": {"slab": "The slab was cut from the bulk crystal, with 7 atomic layers and an H-capped back. The lowest 2 layers and their H are held. For this record DFT relaxed all but the 32 held atoms of the slab's 82 (Ge₂₈Si₂₈H₁₆F₁₀), in a periodic cell of 11.07 by 11.07 Å at 90° (1.22 nm²) that is 25 Å high. The cell's sides and the held atoms' places were set beforehand, with our DFT code, another plane-wave PAW code.", "dft": "Plane-wave PAW DFT in VASP 6.6.1, with a cutoff of 500 eV, a 2×2 mesh of k-points shifted from Γ by 0.5 and 0.5 of a step, Gaussian smearing of 0.01 eV and a dipole correction. Each gas is one molecule in a box, at the same cutoff. The PAW datasets are VASP's F_GW_new, Ge_GW, Ge_d, H_GW and Si, whose projectors are applied in real space on slabs. Of an element's two, the one with the d shell as valence is for its atoms in the bonds that the search named, those that leave, those bound to N, O or F before the step, and a gas's. Structures were converged on r²SCAN+rVV10's own forces, to 0.03 eV/Å unless a doubt says otherwise, by our optimiser, in which a learned potential only chooses the next point. Each energy is then a single point from a fresh start, with its total moment held at a whole number. Where a closed shell on a slab had orbitals that polarise easily, or a narrow gap, a start with opposed moments was tried too, and a triplet if that won, if the gap was narrow or, in r²SCAN+rVV10, if one atom had filled and empty levels close together. A molecule with a small gap was tried at other total moments. Other methods began from r²SCAN+rVV10's moments, and on a slab kept an open shell's total. The lowest state is given, and that search can miss a lower one. The values in HSE06-D3(BJ), rev-vdW-DF2 and RPBE are such single points on r²SCAN+rVV10's structures, and not those methods' own minima or saddles. RPBE has no dispersion term, so can put a state that dispersion binds, as it does a large adsorbed molecule, far too high. Short launches in RPBE start each run, seed its spins, and print the charges of r²SCAN+rVV10's orbitals, which they then hold still. Their energies and forces, of which VASP can warn, aren't used. HSE06's exact exchange is on VASP's coarser grid (PRECFOCK = Fast), which by an estimate puts about 1% of such cases off by 0.02 to 0.05 eV, or over 10% of a small value.", "search": "Paths were searched with the potential PET-MAD (PET-MAD-S 1.6, learned from r²SCAN without spin), with D3(BJ) added. From 1 choice of reacting atoms it relaxed 80 poses with the bonds half made, tried to climb from 3 of them to saddles, and drove the bonds from 26 other starts, and found 0 paths. A path, or another reaction altogether, may exist. Beside those counts, a second search from 23 new starts, with another learned potential, offered DFT no further path. Paths that begin after some other reaction were refused. Products with no other broken bond were also sought from every side of the bond. In a further try DFT led the etchant to the bond along 5 open lines, which PET-MAD had helped to choose. On a line, one of the etchant's atoms was held near points 0.2 Å apart while the rest relaxed roughly, and was then let go. Saddles were sought freely from the humps of any line that ended as asked. Of 5 starts, 1 gave the step's new bonds with no other change, and 4 took the etchant to another atom or bond. That gave no whole path that could be used."}, "known_errors": ["For five abstractions of H from silanes and germane by H or Br atoms in the gas, whose measured activation energies are 0.03 to 0.22 eV, r²SCAN+rVV10 and HSE06-D3(BJ) gave no barrier, and CCSD(T) on r²SCAN+rVV10's paths was 67% too low, so all missed our mark. The highest step of one atom's removal didn't predict the measured activation energies of eight whole etches of Si and SiO₂, and missed our mark. Three of those, all by halogens or their atoms, had a stage for which no path to a stable product was found, and the other five were off by 0.8 eV on average (about 80%). These checks, and any counts of repeated searches, are from calculations in our DFT code, another code. The quickest 26 of 28 steps that were searched afresh in both codes had the same sort of outcome, though in one a search found only a part of the path. Their r²SCAN+rVV10 barriers and other energies differed by a mean 0.018 eV (under 2%), and by at most 0.05 eV but for two reaction energies (0.13 and 0.28 eV), whose searches probably found different products. The other 2 weren't compared.", "In a random 44 steps with a whole barrier, a harder search from another seed moved that by a mean 0.04 eV (3%), and lowered no highest saddle by over 0.05 eV, but in two it found only a barrier 0.3 or 0.5 eV (5 or 48%) higher. Of eight with a partial or stray path, it lowered one by 1.05 eV (75% of those barriers' mean). Of 11 with no barrier, it gave a saddle in one. ", "Energies are electronic ones, extrapolated to no smearing, with no zero-point, thermal or entropy terms and no spin–orbit coupling. They hold for this slab and coverage, and the slab's size wasn't varied for this case.", "A surface that earlier steps prepared may not be in its lowest form. ", "So the lack of a path doesn't show that this step is hard."], "doubts": ["Semilocal DFT spreads an unpaired electron too widely, which usually lowers a radical's barriers, and can remove them.", "The alloy is one random arrangement, with each layer half Ge and every dimer Si–Ge, whereas Ge gathers at a real face.", "Some of these results are doubtful; see the notes after them."], "reacting_bonds": {"mechanism_searched": "The radical binds to the reacting Ge atom, and the bond parts. An attack on the bond's other atom is another step.", "where_the_product's_search_began": "directly", "bonds_to_form": ["Ge54–H83"], "bonds_to_break": ["Ge54–Si43"]}, "outcome": "No path for this step was found, so the barrier is unknown. The search ended thus: “The search with the potential found no path.” The product is the lowest that a separate search with the potential found, relaxed by DFT. That was the first search's, and one with just the named bonds changed was then found. One line along which DFT led the etchant ended with the step's bonds made and parted, but only after the etchant had bound to another atom and been led on from there.", "values": [{"quantity": "barrier", "definition": "No path was found.", "eV": null}, {"quantity": "reaction energy, with further reactions", "definition": "The energy of the surface after the step less that of the reactants apart. It's negative where the step releases energy. It isn't that of the equation as written, since other bonds have changed too (in the surface after the step, Si43–H83 formed).", "eV": null, "withheld_because": ["The surface after the step isn't the equation's product, since Ge54–H83 parted again as it relaxed."]}, {"quantity": "reaction energy to the lowest product found", "definition": "The same equation's energy, to the lowest product found, which DFT had met while it tried other paths or forms, at this or a like site, and relaxed again here. No path to that product is given. This case's series take this value. Its route or site: directly. In it Si43 is bonded to Si51, Si35 and Si34; Ge54 is bonded to H83, F81, F78 and Ge46; H83 is bonded to Ge54. The first search's own product lies 0.24 eV lower in r²SCAN+rVV10, but is clearly another equation's.", "eV": {"r²SCAN+rVV10": -1.29, "HSE06-D3(BJ)": -1.19, "rev-vdW-DF2": -1.41, "RPBE": -1.22}, "agreement": "The slab's 3 methods with dispersion agree on the sign, and span 0.22 eV, or 17% of r²SCAN+rVV10's value. RPBE, without dispersion, has the same sign as r²SCAN+rVV10."}], "states": {"about": "All of these are r²SCAN+rVV10's, unless a key names another method. An atom's number is its place in the cell, and a bonded neighbour is any atom within about 1.3 times the sum of the covalent radii, which at a saddle can be a mere contact. Stiff vibrations are the harmonic ones above 1300 cm⁻¹, of the atoms around the reacting bonds alone. An atom's moment is that within its Voronoi cell. A slab's gap and edges are those of the whole thin slab at its k-points, surface states and underside included, so they aren't the material's own. Those points omit Γ, so they can overstate even the slab's gap, and serve only to compare states. The dipole is the whole cell's, and is positive where its positive end is on top. Bader's charges are left out where their basins were doubtful, and on a slab with covalent bonds between like atoms, where their signs can mislead. Hirshfeld's are on another scale, and are usually several times smaller. ", "in_order": [{"state": "the surface before the step", "is": "a minimum", "lengths_Å": {"Ge54–Si43": 2.4}, "bonded_neighbours_Å": {"Si43": "Si51 2.34, Si35 2.36, Si34 2.38, Ge54 2.40", "Ge54": "F81 1.72, F78 1.78, Si43 2.40, Ge46 2.43"}, "hirshfeld_charges_e": {"Si43": 0.0, "Ge54": 0.36}, "gap_eV": {"r²SCAN+rVV10": 1.49, "HSE06-D3(BJ)": 1.91}, "band_edges_from_the_vacuum_eV": {"r²SCAN+rVV10": {"highest_filled": -7.05, "lowest_empty": -5.56}, "HSE06-D3(BJ)": {"highest_filled": -7.36, "lowest_empty": -5.45}}, "dipole_e_Å": -1.42}, {"state": "the arriving gas", "is": "an atom of H", "bonded_neighbours_Å": {"H83": "none"}, "hirshfeld_charges_e": {"H83": 0.0}, "moments_muB": {"molecule": 1.0, "H83": 1.0}}, {"state": "the surface after the step", "is": "a minimum", "lengths_Å": {"Ge54–H83": 2.67, "Ge54–Si43": 3.93}, "stiff_vibrations_per_cm": [2154], "bonded_neighbours_Å": {"Si43": "H83 1.49, Si51 2.34, Si35 2.35, Si34 2.36", "Ge54": "F78 1.78, F81 1.82, Ge46 2.75", "H83": "Si43 1.49"}, "hirshfeld_charges_e": {"Si43": 0.06, "Ge54": 0.41, "H83": -0.08}, "moments_muB": {"cell": 1.0, "Ge46": 0.33, "Ge54": 0.22}, "gap_eV": {"r²SCAN+rVV10": 0.34, "HSE06-D3(BJ)": 0.71}, "band_edges_from_the_vacuum_eV": {"r²SCAN+rVV10": {"highest_filled": -6.57, "lowest_empty": -6.22}, "HSE06-D3(BJ)": {"highest_filled": -6.84, "lowest_empty": -6.13}}, "dipole_e_Å": -1.15, "other_bonds_since_the_reactants": "Si43–H83 formed"}]}, "structures": {"about": "Positions in Å of the reacting groups and the atoms that hold them, with the vacuum along +z. The minima and saddles are r²SCAN+rVV10's. The slab is periodic in its plane, so two bonded atoms may be printed a cell apart.", "the surface before the step": "Si34 5.57 8.32 12.61; Si35 2.73 11.03 12.42; Si43 4.16 9.80 13.83; Ge46 1.26 6.90 13.96; Si51 5.02 11.52 15.17; Ge54 2.94 8.20 15.14; F78 4.20 6.96 15.31; F81 2.70 8.55 16.82", "the surface after the step": "Si34 5.53 8.29 12.62; Si35 2.76 11.07 12.37; Si43 4.09 9.76 13.79; Ge46 1.26 6.86 13.95; Si51 4.98 11.46 15.14; Ge54 2.74 7.03 16.27; F78 2.78 5.25 16.24; F81 4.34 7.16 15.43; H83 3.02 9.05 14.54"}, "notes_on_the_results": {"doubts": ["By the surface after the step, Si43–H83 formed too. The equation doesn't show that, and the energies include it."]}, "run_times": ["r²SCAN+rVV10 relaxation in VASP, with the learned potential PET-MAD choosing the steps, 2 runs (80 atoms): 588 to 667 s each on 16 vCPUs (AMD EPYC).", "r²SCAN+rVV10 single point in VASP, after a rough start in RPBE, 10 runs (80 to 83 atoms): 205 to 708 s each on 32 vCPUs (AMD EPYC, Intel Xeon).", "search for the lowest product with the learned potential PET-MAD and D3(BJ), 3 runs (82 to 83 atoms): 128 to 332 s each on 16 vCPUs (AMD EPYC, Intel Xeon).", "r²SCAN+rVV10 relaxation of a molecule in VASP, with the learned potential PET-MAD choosing the steps, 2 runs (1 to 2 atoms): 103 to 123 s each on 8 vCPUs (AMD EPYC).", "r²SCAN+rVV10 single point of a molecule in VASP, after a rough start in RPBE, 2 runs (1 to 2 atoms): 95 to 146 s each on 8 vCPUs (AMD EPYC).", "r²SCAN+rVV10 relaxation in VASP, with the learned potential PET-MAD choosing the steps, 8 runs (82 to 83 atoms): 368 to 3,431 s each on 32 vCPUs (AMD EPYC, Intel Xeon).", "relaxations with the learned potential PET-MAD and D3(BJ) (82 atoms): 133 s on 8 vCPUs (AMD EPYC).", "search for the step's paths with the learned potential PET-MAD and D3(BJ), 2 runs (83 atoms): 406 to 3,147 s each on 16 vCPUs (AMD EPYC, Intel Xeon).", "starts for a second search with the learned potential PET-MAD and D3(BJ), 2 runs (83 atoms): 109 to 142 s each on 8 vCPUs (AMD EPYC, Intel Xeon).", "searches for saddles and their ends with a learned potential, and not DFT, 2 runs (83 atoms): 25 to 92 s each on one shared H100.", "rev-vdW-DF2 single point of a molecule in VASP, after a rough start in RPBE (1 atoms): 72 s on 8 vCPUs (AMD EPYC).", "RPBE single point of a molecule in VASP, after a rough start in RPBE (1 atoms): 32 s on 8 vCPUs (Intel Xeon).", "HSE06-D3(BJ) single point of a molecule in VASP, after a rough start in RPBE (1 atoms): 55 s on 8 vCPUs (AMD EPYC).", "rev-vdW-DF2 single point in VASP, after a rough start in RPBE (82 atoms): 343 s on 16 vCPUs (Intel Xeon).", "RPBE single point in VASP, after a rough start in RPBE (82 atoms): 189 s on 16 vCPUs (Intel Xeon).", "HSE06-D3(BJ) single point in VASP, after a rough start in RPBE, 4 runs (82 to 83 atoms): 989 to 2,996 s each on 32 vCPUs (AMD EPYC, Intel Xeon).", "rev-vdW-DF2 single point in VASP, after a rough start in RPBE, 3 runs (83 atoms): 257 to 493 s each on 32 vCPUs (AMD EPYC, Intel Xeon).", "RPBE single point in VASP, after a rough start in RPBE, 3 runs (83 atoms): 214 to 383 s each on 32 vCPUs (Intel Xeon).", "r²SCAN+rVV10 force constants by finite differences in VASP, 4 runs (82 to 83 atoms): 2,188 to 11,629 s each on 32 vCPUs (AMD EPYC, Intel Xeon).", "r²SCAN+rVV10 force constants by finite differences in VASP (1 atoms): 307 s on 8 vCPUs (AMD EPYC).", "r²SCAN+rVV10 search for saddles and their ends in VASP, with the learned potential PET-MAD choosing the steps (83 atoms): 14,139 s on 32 vCPUs (AMD EPYC).", "search for open lines to the bond with the learned potential PET-MAD and D3(BJ) (83 atoms): 462 s on 16 vCPUs (AMD EPYC).", "r²SCAN+rVV10 search for a direct attack in VASP, with the learned potential PET-MAD choosing the steps, 5 runs (83 atoms): 7,412 to 11,105 s each on 32 vCPUs (AMD EPYC).", "search for an intact product with the learned potential PET-MAD and D3(BJ) (83 atoms): 398 s on 16 vCPUs (AMD EPYC)."]}